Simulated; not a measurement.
{"formula": "MgAg2Zn9", "space_group": "R-3m", "property": "plasma frequency and Fermi velocity", "method": {"name": "r²SCAN", "program": "The DFT code and BoltzTraP2 26.3.1", "known_error": "In our tests on 28 metals, its plasma frequencies missed the measured ones by 13% in the median and were mostly too high, most of all in the magnets Fe and FeSn, at 1.7 and 2.6 times the measured."}, "notes": ["BoltzTraP2 interpolated the bands from 2128 irreducible k-points. The sums over the Fermi surface are at 300 K, without spin–orbit coupling. The plasma frequency is Drude's, unscreened. All electrons are taken to have one mean free path λ, which isn't calculated. Correlations that make electrons heavier are left out."], "structure": {"cell": {"a": 5.046, "c": 24.986}, "sites": [["Mg", "3a", 0, 0, 0], ["Ag", "6c", 0, 0, 0.1424], ["Zn", "3b", 0, 0, 0.5], ["Zn", "6c", 0, 0, 0.3333], ["Zn", "18h", 0.1648, 0.8352, 0.2479]], "relaxed_in": "r²SCAN", "starting_structure": "a calculated one from the Alexandria database"}, "values": {"plasma_frequency_eV": 4.54, "rms_fermi_velocity_1e5_m_per_s": 8.41, "resistivity_times_mean_free_path_1e-16_ohm_m2": 22.5, "lowest_plasma_frequency_eV": 4.24, "highest_plasma_frequency_eV": 5.08, "resistivity_times_mean_free_path_along_best_axis_1e-16_ohm_m2": 19.3, "resistivity_times_mean_free_path_along_worst_axis_1e-16_ohm_m2": 24.6}, "ground_state": {"method": "r²SCAN", "program": "dft", "energy_above_hull_meV_per_atom": 13, "magnetic_order": "none"}, "notes_on_the_results": {"notes": ["The plasma frequency is 4.24 eV in the ab plane and 5.08 along c, with a root mean square of 4.54. On their own k-mesh, these sums have 0.17 states per eV and atom at the Fermi level.", "The resistivity times λ is 24.6 × 10⁻¹⁶ Ω m² in the ab plane and 19.3 along c, with a harmonic mean of 22.5."]}, "run_times": {"this_property": ["r²SCAN single point with band energies (12 atoms, 256 k-points, bands at 58 k-points): 20 s on 4 vCPUs (AMD EPYC).", "r²SCAN single point with band energies, 9 runs (12 atoms, 256 k-points): from 7 s (bands at 132 k-points) to 30 s (bands at 1,064 k-points) on 16 vCPUs (AMD EPYC), summing to 3.2 min.", "BoltzTraP2, band interpolation and Boltzmann transport, 5 runs (12 atoms, 4 bands): from 12 s (58 irreducible k-points) to 38 s (2,128 irreducible k-points) on 4 vCPUs (AMD EPYC), summing to 91 s.", "Together these used 59 vCPU-minutes."]}}